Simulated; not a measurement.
{"material": "RhO₂ on α-Ga₂O₃(11-20)", "family": "contacts to zinc oxide and gallium oxide", "design": {"semiconductor": "alpha-Ga2O3", "face": "(11-20)", "contact": "RhO2"}, "name": "RhO₂ on α-Ga₂O₃(11-20)", "semiconductor": "alpha-Ga2O3", "semiconductor_face": "(11-20)", "contact": "RhO2", "contact_structure": "relaxed from COD 1538934", "contact_space_group": "P4_2/mnm", "spin": "none, so any magnetic order is left out", "terminating_element": null, "segregated_element": null, "method": "Periodic cells of alternating semiconductor and contact, each with two interfaces and its own orientation of the contact, which takes the strain. The learned potential PET-MAD chose each cell's endings and arrangement. Our DFT code then relaxed all but the semiconductor's middle in r²SCAN (PAW, 480 eV). A barrier joins r²SCAN's Fermi level to the bulk's HSE06 band edges through the electrostatic potential in that middle, with spin–orbit coupling in the valence edge. It and the interface energy are means of the cell's two interfaces. The interface energy is against the bulk semiconductor and the strained contact, whose strain energy is the learned potential's, at the chemical potentials given, which are in the middle of any range that is left free, and against the pure element for any added atoms. That with no reservoir has each cell at the potentials that favour it least, of those that the two crystals allow. A relaxation has settled once its forces are under 0.12 eV/Å and the next step promises under 0.03 eV, or once they are under 0.35 eV/Å and two steps have gained under 0.03 eV.", "check_against_measurements": {"summary": "This method failed its comparison with measurements on such contacts. Against published electron barriers of 28 contacts on ZnO and β-Ga₂O₃, it was 0.57 eV off (root mean square), and 0.28 eV too low on average. The difference between two contacts was 0.75 eV off, which is worse than the 0.25 eV of predicting none, as it makes barriers vary with the metal far more than measured ones do. Compounds and interface energies are unchecked. That comparison came before the search was made to favour stoichiometric faces, and a rerun of most of its cases was still worse than predicting none. The calculated gaps of ZnO and β-Ga₂O₃ are only 2.50 and 4.19 eV, against a measured 3.35 (as quoted in Allen's thesis, University of Canterbury, 2008) and 4.88 (as quoted by Mock et al., Physical Review B 96, 245205, 2017), so hole barriers are probably too low. So these values are this method's, and aren't known to be a real contact's.", "properties": {}}, "notes": ["with one cell, the barrier is that of the arrangement found, and another search could give a different one", "every interface is clean and at 0 K; the search lets the outer 3 to 4 Å of each crystal mix, which for a reactive metal can take up most or all of the contact, as that may be only 11 Å thick", "the search is short and can miss the lowest arrangement, and the barriers have no image lowering or band bending", "the k-mesh is shifted to leave out the zone's centre, so states at a band's very edge aren't sampled; a negative barrier means that the Fermi level lies in the band, and its size is rough", "VASP supplied the band edges' small steps from the k-mesh to the true extrema, and the spin–orbit shift"], "electron_barrier_eV": 2.32, "hole_barrier_eV": 2.3, "hse06_band_gap_eV": 4.62, "interface_energy_J_per_m2": 0.53, "interface_energy_with_no_reservoir_J_per_m2": 0.53, "values_are": "means over the cells", "cells_without_a_result": 0, "barrier_standard_error_eV": 0.27, "barrier_standard_error_is": "from the 0.27 eV by which such a contact's cells usually scatter", "chemical_potentials_against_the_elements_eV": {"Ga": -4.1, "O": -0.71, "Rh": -1.43}, "cells": [{"contact_face": "(100)", "contact_strains_percent": [-0.1, -6.8], "area_angstrom2": 38.7, "formula": "Ga36O84Rh15", "electron_barrier_eV": 2.32, "hole_barrier_eV": 2.3, "interface_energy_J_per_m2": 0.53, "k_mesh": [6, 4, 1], "largest_force_eV_per_angstrom": 0.119, "relaxation_settled": true, "thickest_mixed_layer_angstrom": 0.0, "contact_atoms": 51, "contact_atoms_over_3.6_angstrom_from_the_semiconductors": 27, "structure_from_the_learned_potential": {"lattice_angstrom": [[5.325, 0.0, 0.0], [0.659, 7.264, 0.0], [1.329, -2.591, 34.372]], "species": ["O", "O", "O", "O", "O", "O", "Rh", "Rh", "Rh", "O", "O", "O", "O", "O", "O", "Ga", "Ga", "Ga", "Ga", "O", "O", "O", "O", "O", "O", "Ga", "Ga", "Ga", "Ga", "O", "O", "O", "O", "O", "O", "Ga", "Ga", "Ga", "Ga", "O", "O", "O", "O", "O", "O", "Ga", "Ga", "Ga", "Ga", "O", "O", "O", "O", "O", "O", "Ga", "Ga", "Ga", "Ga", "O", "O", "O", "O", "O", "O", "Ga", "Ga", "Ga", "Ga", "O", "O", "O", "O", "O", "O", "Ga", "Ga", "Ga", "Ga", "O", "O", "O", "O", "O", "O", "Ga", "Ga", "Ga", "Ga", "O", "O", "O", "O", "O", "O", "Ga", "Ga", "Ga", "Ga", "O", "O", "O", "O", "O", "O", "Rh", "Rh", "Rh", "O", "O", "O", "O", "O", "O", "Rh", "Rh", "Rh", "O", "O", "O", "O", "O", "O", "Rh", "Rh", "Rh", "O", "O", "O", "O", "O", "O", "Rh", "Rh", "Rh"], "cartesian_positions_angstrom": [[0.246, 1.876, -15.323], [2.443, 6.708, -15.314], [3.989, 4.288, -15.313], [2.917, 1.881, -14.525], [1.353, 4.3, -14.526], [5.093, 6.702, -14.515], [1.246, 2.508, -13.765], [4.995, 4.918, -13.762], [2.762, 0.101, -13.76], [4.904, 3.129, -12.958], [1.098, 0.744, -12.916], [3.376, 5.611, -12.795], [0.558, 5.529, -12.136], [2.169, 3.002, -12.034], [3.524, 0.704, -11.987], [4.036, 2.579, -11.372], [2.001, 4.738, -11.256], [4.415, 6.215, -11.167], [1.641, 1.038, -11.119], [3.856, 4.335, -10.498], [2.465, 6.53, -10.431], [5.448, 1.823, -10.278], [2.801, 1.83, -9.721], [1.187, 4.352, -9.498], [5.112, 6.561, -9.449], [4.611, 4.665, -8.746], [4.287, 1.08, -8.741], [1.676, 6.201, -8.705], [1.355, 2.611, -8.722], [0.873, 0.724, -7.983], [4.774, 2.915, -7.977], [3.162, 5.439, -7.745], [0.5, 5.438, -7.207], [3.534, 0.719, -6.995], [2.118, 2.923, -6.987], [4.355, 6.216, -6.242], [1.969, 4.682, -6.222], [1.633, 1.05, -6.242], [4.018, 2.579, -6.23], [3.868, 4.343, -5.474], [2.451, 6.551, -5.478], [5.491, 1.816, -5.254], [2.827, 1.815, -4.72], [1.204, 4.346, -4.49], [5.112, 6.55, -4.498], [1.357, 2.582, -3.738], [4.298, 1.05, -3.738], [4.627, 4.682, -3.738], [1.687, 6.214, -3.738], [0.873, 0.713, -2.982], [4.781, 2.919, -2.982], [3.157, 5.448, -2.76], [5.819, 5.448, -2.225], [3.536, 0.713, -2.003], [2.119, 2.919, -2.003], [4.349, 6.214, -1.246], [1.965, 4.682, -1.246], [1.635, 1.05, -1.246], [4.019, 2.582, -1.246], [3.865, 4.345, -0.489], [2.449, 6.551, -0.489], [5.49, 1.816, -0.267], [2.827, 1.816, 0.267], [1.203, 4.345, 0.489], [5.111, 6.551, 0.489], [1.357, 2.582, 1.246], [4.298, 1.05, 1.246], [4.627, 4.682, 1.246], [1.687, 6.214, 1.246], [0.873, 0.713, 2.003], [4.781, 2.919, 2.003], [3.157, 5.448, 2.225], [0.494, 5.448, 2.76], [3.536, 0.713, 2.982], [2.119, 2.919, 2.982], [4.349, 6.214, 3.738], [1.965, 4.682, 3.738], [1.635, 1.05, 3.738], [4.019, 2.582, 3.738], [3.867, 4.342, 4.492], [2.452, 6.545, 4.498], [5.491, 1.822, 4.713], [2.826, 1.823, 5.25], [1.21, 4.346, 5.481], [5.112, 6.537, 5.484], [4.31, 1.06, 6.212], [1.373, 2.596, 6.251], [4.631, 4.653, 6.226], [1.698, 6.184, 6.243], [0.875, 0.7, 6.953], [4.796, 2.91, 7.002], [3.184, 5.433, 7.224], [0.537, 5.441, 7.782], [3.519, 0.733, 7.935], [2.132, 2.927, 8.001], [4.345, 6.226, 8.623], [1.572, 1.05, 8.67], [3.987, 2.526, 8.764], [1.953, 4.688, 8.873], [2.463, 6.562, 9.49], [3.817, 4.263, 9.537], [5.429, 1.733, 9.64], [2.613, 1.653, 10.299], [4.891, 6.518, 10.419], [1.085, 4.134, 10.459], [3.227, 7.164, 11.264], [0.995, 2.348, 11.266], [4.745, 4.754, 11.269], [0.894, 0.56, 12.015], [4.633, 2.961, 12.024], [3.071, 5.381, 12.024], [1.999, 2.977, 12.818], [3.544, 0.556, 12.819], [5.743, 5.388, 12.828], [5.882, 7.186, 13.569], [2.099, 4.758, 13.589], [3.665, 2.34, 13.585], [3.782, 4.129, 14.364], [5.347, 1.71, 14.356], [2.232, 6.552, 14.355], [4.894, 6.549, 15.163], [1.117, 4.126, 15.172], [2.675, 1.704, 15.167], [4.765, 4.76, 15.941], [0.997, 2.337, 15.938], [3.213, 7.178, 15.936], [3.079, 5.386, 16.708], [4.639, 2.967, 16.704], [0.872, 0.545, 16.699], [5.745, 5.386, 17.52], [1.97, 2.963, 17.52], [3.535, 0.544, 17.511], [5.881, 7.183, 18.286], [2.098, 4.754, 18.306], [3.656, 2.336, 18.291]]}, "structure_relaxed_in_r2scan": {"lattice_angstrom": [[5.325, 0.0, 0.0], [0.659, 7.264, 0.0], [1.335, -2.586, 34.352]], "species": ["O", "O", "O", "O", "O", "O", "Rh", "Rh", "Rh", "O", "O", "O", "O", "O", "O", "Ga", "Ga", "Ga", "Ga", "O", "O", "O", "O", "O", "O", "Ga", "Ga", "Ga", "Ga", "O", "O", "O", "O", "O", "O", "Ga", "Ga", "Ga", "Ga", "O", "O", "O", "O", "O", "O", "Ga", "Ga", "Ga", "Ga", "O", "O", "O", "O", "O", "O", "Ga", "Ga", "Ga", "Ga", "O", "O", "O", "O", "O", "O", "Ga", "Ga", "Ga", "Ga", "O", "O", "O", "O", "O", "O", "Ga", "Ga", "Ga", "Ga", "O", "O", "O", "O", "O", "O", "Ga", "Ga", "Ga", "Ga", "O", "O", "O", "O", "O", "O", "Ga", "Ga", "Ga", "Ga", "O", "O", "O", "O", "O", "O", "Rh", "Rh", "Rh", "O", "O", "O", "O", "O", "O", "Rh", "Rh", "Rh", "O", "O", "O", "O", "O", "O", "Rh", "Rh", "Rh", "O", "O", "O", "O", "O", "O", "Rh", "Rh", "Rh"], "cartesian_positions_angstrom": [[0.208, 1.855, -15.277], [2.414, 6.685, -15.269], [3.959, 4.269, -15.267], [2.866, 1.853, -14.555], [1.322, 4.289, -14.552], [5.074, 6.686, -14.541], [1.234, 2.513, -13.764], [4.993, 4.924, -13.757], [2.764, 0.09, -13.756], [4.904, 3.142, -12.938], [1.1, 0.746, -12.915], [3.371, 5.602, -12.783], [0.566, 5.542, -12.13], [2.175, 3.009, -12.028], [3.532, 0.704, -11.973], [4.031, 2.578, -11.361], [2.012, 4.748, -11.262], [4.419, 6.218, -11.16], [1.648, 1.046, -11.123], [3.868, 4.341, -10.489], [2.466, 6.539, -10.428], [5.456, 1.828, -10.275], [2.808, 1.834, -9.712], [1.196, 4.356, -9.494], [5.117, 6.566, -9.44], [4.619, 4.668, -8.742], [4.295, 1.084, -8.736], [1.68, 6.203, -8.705], [1.36, 2.614, -8.722], [0.877, 0.726, -7.979], [4.78, 2.918, -7.972], [3.166, 5.442, -7.742], [0.502, 5.441, -7.203], [3.536, 0.72, -6.993], [2.12, 2.924, -6.985], [4.355, 6.216, -6.24], [1.972, 4.684, -6.222], [1.636, 1.051, -6.24], [4.02, 2.58, -6.228], [3.868, 4.343, -5.472], [2.453, 6.552, -5.475], [5.493, 1.817, -5.253], [2.828, 1.817, -4.717], [1.204, 4.346, -4.491], [5.112, 6.551, -4.497], [1.357, 2.582, -3.738], [4.298, 1.05, -3.738], [4.627, 4.682, -3.738], [1.687, 6.214, -3.738], [0.873, 0.713, -2.982], [4.781, 2.919, -2.982], [3.157, 5.448, -2.76], [5.819, 5.448, -2.225], [3.536, 0.713, -2.003], [2.119, 2.919, -2.003], [4.349, 6.214, -1.246], [1.965, 4.682, -1.246], [1.635, 1.05, -1.246], [4.019, 2.582, -1.246], [3.865, 4.345, -0.489], [2.449, 6.551, -0.489], [5.49, 1.816, -0.267], [2.827, 1.816, 0.267], [1.203, 4.345, 0.489], [5.111, 6.551, 0.489], [1.357, 2.582, 1.246], [4.298, 1.05, 1.246], [4.627, 4.682, 1.246], [1.687, 6.214, 1.246], [0.873, 0.713, 2.003], [4.781, 2.919, 2.003], [3.157, 5.448, 2.225], [0.494, 5.448, 2.76], [3.536, 0.713, 2.982], [2.119, 2.919, 2.982], [4.349, 6.214, 3.738], [1.965, 4.682, 3.738], [1.635, 1.05, 3.738], [4.019, 2.582, 3.738], [3.865, 4.341, 4.493], [2.45, 6.545, 4.498], [5.489, 1.821, 4.711], [2.823, 1.823, 5.249], [1.207, 4.346, 5.48], [5.11, 6.539, 5.481], [4.307, 1.06, 6.213], [1.367, 2.594, 6.248], [4.628, 4.653, 6.228], [1.693, 6.182, 6.241], [0.87, 0.698, 6.948], [4.79, 2.91, 7.0], [3.177, 5.43, 7.218], [0.529, 5.437, 7.782], [3.52, 0.726, 7.934], [2.121, 2.924, 7.995], [4.338, 6.219, 8.63], [1.568, 1.047, 8.667], [3.976, 2.517, 8.767], [1.956, 4.687, 8.868], [2.454, 6.561, 9.481], [3.813, 4.256, 9.535], [5.421, 1.722, 9.637], [2.615, 1.662, 10.292], [4.886, 6.52, 10.423], [1.082, 4.123, 10.447], [3.222, 7.174, 11.264], [0.993, 2.34, 11.264], [4.751, 4.752, 11.271], [0.912, 0.578, 12.049], [4.664, 2.975, 12.06], [3.118, 5.41, 12.062], [2.025, 2.996, 12.776], [3.57, 0.579, 12.778], [5.776, 5.409, 12.786], [5.875, 7.186, 13.571], [2.101, 4.76, 13.581], [3.66, 2.341, 13.582], [3.749, 4.107, 14.399], [5.305, 1.685, 14.395], [2.192, 6.529, 14.392], [4.862, 6.533, 15.12], [1.091, 4.11, 15.121], [2.64, 1.686, 15.118], [4.768, 4.763, 15.931], [0.998, 2.339, 15.93], [3.211, 7.18, 15.929], [3.118, 5.41, 16.74], [4.68, 2.993, 16.743], [0.904, 0.569, 16.739], [5.786, 5.412, 17.47], [2.013, 2.993, 17.466], [3.57, 0.571, 17.462], [5.877, 7.182, 18.279], [2.104, 4.756, 18.29], [3.659, 2.338, 18.278]]}}], "run_times": ["structure search with the learned potential PET-MAD (135 atoms): 950 s on 16 vCPUs (AMD EPYC).", "r²SCAN relaxation in our DFT code (135 atoms): 131 s on 16 vCPUs (Intel Xeon).", "r²SCAN single point in our DFT code (135 atoms): 754 s on 16 vCPUs (Intel Xeon)."]}